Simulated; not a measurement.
{"formula": "TiO2", "space_group": "I4_1/amd", "property": "barrier to an ion's migration", "of": {"ion": "O", "charge": -2, "mechanism": "vacancy", "path": "the easiest that leads in all three directions"}, "method": {"name": "r²SCAN in a supercell, on paths from nudged elastic bands in the learned potential PET-MAD", "program": "The DFT code, with UPET 0.3.1 and ASE 3.30 for the paths", "known_error": "For doubly charged ions in crystals without moments we have compared only four barriers with measurements, which plain r²SCAN missed by 0.1 to 0.3 eV, three of them too low."}, "notes": ["The barrier is the least energy, above the lowest form of one isolated vacancy, at which the hops that were found join into one network in three directions. The energy to make the vacancy, its binding to other defects, and zero-point motion are left out.", "The supercell has 54 atoms and repeats every 9.3 Å, with the crystal's lattice held. The vacancy is made by removing O²⁻, against a uniform background charge, so no polaron goes with it.", "The potential's own values and the hops' lengths come from structures that the learned potential PET-MAD relaxed and DFT didn't. The potential was trained on r²SCAN, and has no notion of charge.", "Fixed settings of the search for hops, unless a run says otherwise: BFGS relaxes the defect's forms to 0.015 eV/Å or for 150 steps, whichever comes first. A band starts with 5 to 9 images between its ends, and has springs of 1 eV/Å² and the improved tangent. FIRE moves it to 0.3 eV/Å or for 25 steps, and then, with its top image climbing and looser limits for the others, to 0.04 eV/Å or for 80 steps. A band that passes a resting place is split there. A top image that hasn't settled is then moved on its own, by BFGS. A hop is given up if its ends relax to other places, if over 0.12 eV/Å is left on its top image, or if an atom jumps over 2.2 Å between images. In a larger cell BFGS relaxes each form and saddle to 0.01 eV/Å or for 110 steps, with a saddle kept from moving along its band. Any band still running 120 minutes into the search is stopped, and so is any relaxation at 180 minutes.", "Fixed settings of DFT's correction of a hop: it takes up to 10 quasi-Newton steps, which start from the potential's force constants and move no atom over 0.2 Å. They end once the next is predicted to change the energy by under 0.02 eV, or 0.06 after the last that is allowed, and that change is added. A saddle whose first forces reach 0.15 eV/Å (rms) is also tested by a step off it.", "The remaining notes are on the crystal's structure and ground state.", "The gap in r²SCAN is typically 20 to 30% too narrow, by our tests."], "caution": "Some of these results are doubtful; see the notes after them.", "structure": {"origin_choice": 2, "cell": {"a": 3.778, "c": 9.584}, "sites": [["Ti", "4a", 0, 0.75, 0.125], ["O", "8e", 0, 0.25, 0.0823]], "relaxed_in": "r²SCAN", "starting_structure": "a measured one from the Crystallography Open Database"}, "values": {"barrier_in_all_three_directions_eV": 1.35, "hops_calculated_in_DFT": [{"between": "the split vacancy and the split vacancy", "atoms_move_by_Å": [2.79, 1.3, 1.16], "saddle_above_the_lowest_form_eV": 1.35}, {"between": "the split vacancy and the split vacancy", "atoms_move_by_Å": [2.79, 1.3, 1.16], "saddle_above_the_lowest_form_eV": 1.37}, {"between": "the plain vacancy and the split vacancy", "atoms_move_by_Å": [2.79, 1.16], "saddle_above_the_lowest_form_eV": 1.39}, {"between": "the split vacancy and the split vacancy", "atoms_move_by_Å": [2.79, 1.3, 1.16], "saddle_above_the_lowest_form_eV": 1.39}, {"between": "the plain vacancy and the plain vacancy", "length_Å": 2.79, "saddle_above_the_lowest_form_eV": 1.41}, {"between": "the plain vacancy and the split vacancy", "atoms_move_by_Å": [2.79, 1.16], "saddle_above_the_lowest_form_eV": 1.41}], "energy_above_the_lowest_form_eV": {"the plain vacancy": 0.0, "the split vacancy": 0.05}, "neighbours_of_the_ion_that_moves_farthest": {"at_the_limiting_saddle": "1 Ti at 1.70 Å", "nearest_other_atom_there": "O at 2.65 Å", "nearest_Ti_there_had_they_not_moved": "1.61 Å", "nearest_Ti_when_it_is_on_its_lattice_site": "3 at 1.93 to 1.99 Å"}, "by_the_learned_potential_alone": {"barrier_in_all_three_directions_without_size_correction_eV": 1.28, "energies_along_the_limiting_hop_without_size_correction_eV": [0.0, 0.02, 0.49, 1.28, 0.64, 0.03, 0.0], "limiting_hop_bows_by_Å": 0.3}}, "ground_state": {"method": "r²SCAN", "program": "dft", "energy_above_hull_meV_per_atom": 0, "magnetic_order": "none"}, "notes_on_the_results": {"notes": ["As the potential relaxes it in this supercell, without DFT, the vacancy is split, with one O between two empty sites that lie 2.46 Å apart (that O has 2 Ti at 1.79 Å). It is as low on a single site.", "The barrier isn't corrected for the strain between the defect and its periodic copies, which is often worth 0.1 eV. The potential's correction, from a cell of 324 atoms (16.0 Å), wasn't applied, since its energies, on structures that it relaxed and DFT didn't, shift there against each other by up to 0.13 eV, which for an anion's vacancy may come from a change of its charge in the potential, and not from strain. By a sum over point charges, the charge's interaction with its copies makes the barrier too high by about 0.8 eV divided by the static permittivity, which wasn't calculated.", "On the potential's vacancy and saddle, r²SCAN found forces of 0.21 eV/Å (rms). Relaxing them in r²SCAN moved atoms by up to 0.04 Å. That took 1 step for the vacancy and 2 steps for the saddle.", "No barrier is given for the easiest path, since DFT didn't settle the saddle in 10 steps from the learned potential's structure.", "In the supercell the potential has 0.01 eV for the saddle that limits its own easiest path, and on the same structures, with no atom moved, a second potential, PET-OMat, has −0.13 eV.", "The search follows a limited number of forms and hops, and can miss a lower path. Of 16 candidate hops, 9 were followed to a saddle, and 1 of those proved to be several hops in a row."]}, "run_times": {"this_property": ["The learned potential PET-MAD, relaxations and nudged elastic bands for a vacancy's hops (53 atoms, at least 9 paths, minima and saddles relaxed again with 323 atoms): 16 min on 16 vCPUs (Intel Xeon).", "The learned potential PET-MAD, finite-difference Hessian to precondition DFT's steps, 8 runs (53 atoms): 33 to 76 s each on 4 vCPUs, summing to 7.3 min.", "r²SCAN single point, 28 runs (53 atoms, 1 k-point, charged cell): 14 to 45 s each on 4 vCPUs, summing to 11 min.", "Together these used 5.4 vCPU-hours."]}}